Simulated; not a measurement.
{"formula": "La3CoIn", "space_group": "Pm-3m", "property": "Bader charges", "method": {"name": "r²SCAN, with Bader's analysis of the density", "program": "our DFT code", "known_error": "In our tests on over 100 crystals, our DFT code's and VASP's mean charges of an element differed by 0.01 e in the median, and by about 0.3 e at most, in perchlorates, where our DFT code's match a calculation with all the electrons."}, "notes": ["A Bader charge is not an oxidation state: in a salt it's usually smaller, and in an alloy it also counts how the atoms share the space.", "Our own script averages the atoms' charges, and gives any maximum of the density on a bond between two like atoms of a non-metal or metalloid to those atoms.", "Electrons between the atoms, as in an electride, count as an atom's unless the density has a maximum there.", "The remaining notes are on the crystal's structure and ground state.", "r²SCAN puts the magnetic metals Cr, Fe and Co too low in energy beside many of their compounds, so one that has been made can seem unstable, most of all where that element is among its competing phases."], "caution": "The crystal's structure or ground state is in some doubt; see the notes after the results.", "values": {"mean_charges_e": {"La": 1.03, "Co": -1.23, "In": -1.86}, "mean_basin_volumes_Å3": {"La": 26.9, "Co": 19.4, "In": 49.1}}, "structure": {"cell": {"a": 5.302}, "sites": [["La", "3c", 0, 0.5, 0.5], ["Co", "1b", 0.5, 0.5, 0.5], ["In", "1a", 0, 0, 0]], "relaxed_in": "r²SCAN", "starting_structure": "a calculated one from the Open Quantum Materials Database"}, "ground_state": {"method": "r²SCAN", "program": "our DFT code", "energy_above_hull_meV_per_atom": 38, "magnetic_order": "none"}, "notes_on_the_results": {"notes": ["The remaining notes are on the crystal's structure and ground state.", "Another structure of this formula, one built by analogy with a form of La₃CoTl, in space group P6_3/mmc, lies 37 meV per atom below the crystal."]}, "run_times": {"this_property": ["Our DFT code, r²SCAN single point with Bader charges (5 atoms, 686 k-points): 14 s on 4 vCPUs (Intel Xeon)."]}}